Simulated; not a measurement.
{"formula": "CsAgGa2Br8", "space_group": "P-3", "property": "band gap", "method": {"name": "HSE06, without phonons or spin–orbit coupling, but for the values that name the coupling", "program": "dft", "known_error": "In our tests on 80 compounds of Cu or Ag, HSE06 missed the measured gap by 0.35 eV on average, and was usually too narrow."}, "structure": {"cell": {"a": 6.722, "c": 9.651}, "sites": [["Cs", "1a", 0, 0, 0], ["Ag", "1b", 0, 0, 0.5], ["Ga", "2d", "1/3", "2/3", 0.2506], ["Br", "2d", "1/3", "2/3", 0.0085], ["Br", "6g", -0.0035, 0.3395, 0.3251]], "relaxed_in": "r²SCAN+rVV10", "starting_structure": "a calculated one from the Alexandria database"}, "values": {"band_gap_eV": 3.77, "gap_type": "indirect", "valence_top_at": "M", "conduction_bottom_at": "Γ", "least_direct_gap_eV": 3.85, "least_direct_gap_at": "Γ", "band_gap_with_spin_orbit_eV": 3.75}, "ground_state": {"method": "r²SCAN+rVV10", "program": "dft", "energy_above_hull_meV_per_atom": 0, "band_gap_eV": 2.92, "magnetic_order": "none"}, "notes_on_the_results": {"notes": ["The gap with spin–orbit coupling is HSE06's, less the 0.02 eV that the coupling takes from the gap in r²SCAN on this structure."]}, "run_times": {"this_property": ["HSE06 single point (12 atoms, 24 k-points): 18 s on 16 vCPUs (Intel Xeon).", "r²SCAN single point, 2 runs (12 atoms): 8 s (24 k-points) and 35 s (150 k-points) on 4 vCPUs (Intel Xeon).", "r²SCAN single point with band energies, 2 runs (12 atoms, 24 k-points): 15 s (bands at 31 k-points) and 19 s (bands at 10 k-points) on 4 vCPUs (Intel Xeon).", "r²SCAN+SOC single point with band energies (12 atoms, 24 k-points, with a search for the band edges over many further k-points): 16 s on 16 vCPUs (Intel Xeon).", "Together these used 14 vCPU-minutes.", "Of these, the runs added for a study of the band edges with spin–orbit coupling (methods run: r²SCAN, r²SCAN+SOC) used 9.4 vCPU-minutes.", "A calculation may also rest on runs that weren't added for it."]}}